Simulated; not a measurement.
{"formula": "Zn2WO4", "space_group": "C2/c", "property": "electronic permittivity and Born charges", "method": {"name": "HSE06 perturbation theory, with the ions held, on the structure from r²SCAN+U (U = 3 eV on W)", "program": "dft", "known_error": "In our tests of HSE06 on 19 crystals without moments, the electronic permittivity was typically 2% from the measured one, and at worst 35% too low."}, "notes": ["Those differ slightly, which adds to the error of any difference between the runs, and can by itself fail a check.", "The indices and the reflectance, at normal incidence, hold well below the gap and above the vibrations, and the polarisability is by Clausius and Mossotti's relation. A single permittivity is a mean over directions, and the single index and the reflectance follow from the mean electronic permittivity. The principal indices are listed lowest first, and the birefringence is their spread.", "Tensors have x along a and y in the plane of a and b, and a Born tensor is that of the atom at its site's listed position, with a row for each direction of the field. An element's sites are numbered in the structure's order.", "The structure's stability wasn't tested in HSE06.", "The values leave out spin–orbit coupling.", "The remaining notes are on the crystal's structure and ground state.", "In our tests on oxides, the gap in r²SCAN with a U missed measured ones by 0.5 eV on average, and was about as often too wide as too narrow."], "caution": "Some of these results are doubtful; see the notes after them.", "structure": {"cell": {"a": 7.931, "b": 10.896, "c": 4.792, "beta": 115.26}, "sites": [["Zn", "8f", 0.1431, 0.1197, 0.4663], ["W", "4e", 0, 0.6028, 0.25], ["O", "8f", 0.1516, 0.4501, 0.1587], ["O", "8f", 0.1515, 0.2948, 0.6766]], "relaxed_in": "r²SCAN+U (U = 3 eV on W)", "starting_structure": "a calculated one from the Open Quantum Materials Database"}, "values": {"electronic_permittivity": 5.87, "refractive_index": 2.42, "principal_refractive_indices": [2.32, 2.389, 2.555], "birefringence": 0.235, "reflectance_below_the_gap": 0.173, "electronic_polarisability_Å3_per_formula_unit": 13.8, "electronic_permittivity_tensor": [[6.09, 0, -0.41], [0, 5.38, 0], [-0.41, 0, 6.14]], "born_charges_e": [{"site": "Zn", "mean": 1.81, "tensor": [[1.98, -0.16, 0.13], [-0.05, 1.71, 0.22], [0.46, -0.13, 1.75]]}, {"site": "W", "mean": 6.34, "tensor": [[6.52, 0, -0.92], [0, 5.62, 0], [-1.69, 0, 6.87]]}, {"site": "O1", "mean": -2.59, "tensor": [[-1.87, 0.54, -0.34], [0.32, -2.01, -0.88], [-0.49, -0.75, -3.9]]}, {"site": "O2", "mean": -2.39, "tensor": [[-3.38, 1.39, 0.68], [1.11, -2.5, -0.6], [0.88, -0.93, -1.28]]}]}, "ground_state": {"method": "r²SCAN+U", "program": "dft", "energy_above_hull_meV_per_atom": 133, "magnetic_order": "none"}, "notes_on_the_results": {"notes": ["The field's k-mesh was a little too coarse. So HSE06's response is corrected by two thirds of the change that r²SCAN shows from that mesh to a converged one, since HSE06's electronic permittivity changed by about that share in our tests. Uncorrected, the mean electronic permittivity is 5.84.", "Where the gap without exact exchange is narrow or closed, as it is here, HSE06's electronic permittivity can be far off.", "The remaining notes are on the crystal's structure and ground state.", "The lowest calculated mixture of competing phases rests on the fitted energy of W, with which that metal's compounds are usually off by 0.1 eV for each of its atoms, and seldom by over 0.3. Alloys and other metal-rich compounds of W are left out in r²SCAN+U, and one of them might lower the mixture."]}, "run_times": {"this_property": ["HSE06 single point (14 atoms, 24 k-points): 16 s on 16 vCPUs (AMD EPYC).", "HSE06 DFPT permittivity and Born charges with their ground state (14 atoms, 24 k-points): 13 min on 16 vCPUs (AMD EPYC).", "HSE06 DFPT permittivity and Born charges with their ground state (14 atoms, 90 k-points): 23 min on 32 vCPUs (AMD EPYC).", "r²SCAN DFPT permittivity and Born charges with their ground state, 2 runs (14 atoms): 42 s (24 k-points) and 2.8 min (90 k-points) on 16 vCPUs (AMD EPYC).", "r²SCAN DFPT permittivity and Born charges with their ground state (14 atoms, 80 k-points, further k-points of its own for the field's response): 88 s on 16 vCPUs (AMD EPYC).", "Together these used 17 vCPU-hours."]}}